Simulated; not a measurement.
{"formula": "NiPt9Zn2", "space_group": "P4/mmm", "property": "electric field gradients and quadrupole couplings", "method": {"name": "r²SCAN", "program": "our DFT code", "known_error": "These runs use our DFT code's usual PAW data, as the ground state did."}, "notes": ["The gradients are for atoms at rest. Vzz is the tensor's principal value of largest size. A coupling is the size of eQVzz/h, for the isotope's tabulated quadrupole moment Q (Stone, IAEA, INDC(NDS)-0833, 2021). A site's number counts its element's sites in the structure's order.", "Spin–orbit coupling is left out, which can move the gradients at and beside Pt. In our tests it moved some heavy elements' by next to nothing, and Bi's in Bi₂Se₃ by over half.", "The gradients are those of the magnetic state, whose order, uneven filling of the orbitals or slight distortion can give a site a gradient or an asymmetry that the structure's symmetry forbids. Where it makes a site's atoms differ, the largest is given. An NQR line leaves out the hyperfine field of that order, which would split it.", "The remaining notes are on the crystal's structure and ground state.", "r²SCAN can give a metal moments that are too large, or that the real one lacks, and can choose the wrong order."], "caution": "Some of these results are doubtful; see the notes after them.", "structure": {"cell": {"a": 3.887, "c": 11.604}, "sites": [["Ni", "1a", 0, 0, 0], ["Pt", "1c", 0.5, 0.5, 0], ["Pt", "2e", 0, 0.5, 0.5], ["Pt", "2h", 0.5, 0.5, 0.332], ["Pt", "4i", 0, 0.5, 0.1637], ["Zn", "2g", 0, 0, 0.3326]], "relaxed_in": "r²SCAN", "starting_structure": "a calculated one from the Alexandria database"}, "values": {"sites": {"Ni": {"Vzz_1e21_V_per_m2": 4.58, "asymmetry": 0.0, "isotope": "61Ni", "quadrupole_coupling_size_MHz": 17.9, "highest_NQR_line_MHz": 8.96}, "Pt1": {"Vzz_1e21_V_per_m2": -4.14, "asymmetry": 0.0, "Vzz_axis": "along c"}, "Pt2": {"Vzz_1e21_V_per_m2": -8.61, "asymmetry": 0.18, "Vzz_axis": "at right angles to c"}, "Pt3": {"Vzz_1e21_V_per_m2": -8.27, "asymmetry": 0.0, "Vzz_axis": "along c"}, "Pt4": {"Vzz_1e21_V_per_m2": -6.95, "asymmetry": 0.01, "Vzz_axis": "at right angles to c"}, "Zn": {"Vzz_1e21_V_per_m2": -0.09, "asymmetry": 0.0, "isotope": "67Zn", "quadrupole_coupling_size_MHz": 0.252, "highest_NQR_line_MHz": 0.076}}}, "ground_state": {"method": "r²SCAN", "program": "our DFT code", "energy_above_hull_meV_per_atom": 2, "magnetic_order": "antiferromagnetic"}, "notes_on_the_results": {"notes": ["At Pt1, a coarser mesh of k-points changes the gradient by 10%.", "By Löwdin's projections in our DFT code, Pt2's d orbitals hold 9.06 electrons, and dxy + dx²−y² − (dxz + dyz)/2 − dz² is +0.11, with z along the axis of Vzz; Pt3's d orbitals hold 9.06 electrons, and dxy + dx²−y² − (dxz + dyz)/2 − dz² is +0.11, with z along the axis of Vzz; Pt4's d orbitals hold 9.02 electrons, and dxy + dx²−y² − (dxz + dyz)/2 − dz² is +0.09, with z along the axis of Vzz. These counts move charge from anions to cations, so they compare only between sites with like neighbours, and to about 0.03 electron. A positive imbalance makes Vzz more positive, but uneven p orbitals, which aren't counted, often outweigh it.", "The gradient at Pt1, Pt2, Pt3 and Pt4 is what is left of large parts that cancel.", "The gradient at Ni is less sure than the known error says. In our repeats of gradients over 0.3 × 10²¹ V/m² that passed our other checks, our DFT code's and VASP's sizes differed by over a quarter at 17 of 48 sites of Ni, against 4% of the sites of most other elements.", "At Ni and Zn, a coarser mesh of k-points may change the gradient by up to a quarter, or by 0.04 × 10²¹ V/m² where it is small.", "We haven't compared a gradient at Pt1, Pt2, Pt3 and Pt4 with measurement, so the known error doesn't cover it."]}, "run_times": {"this_property": ["Our DFT code, r²SCAN single point with electric field gradients, 3 runs (24 atoms, 512 k-points, spin-polarised): 1.9 to 2.4 min each on 16 vCPUs (Intel Xeon), summing to 6.6 min.", "Our DFT code, r²SCAN search for the lowest filling of the orbitals with electric field gradients (24 atoms, 512 k-points, spin-polarised): 4.4 min on 16 vCPUs (Intel Xeon).", "Our DFT code, r²SCAN single point with electric field gradients on a coarser k-mesh as a check (24 atoms, 243 k-points, spin-polarised): 42 s on 16 vCPUs (Intel Xeon).", "Our DFT code, r²SCAN single point (24 atoms, 243 k-points, spin-polarised): 77 s on 16 vCPUs (AMD EPYC).", "Together these used 3.5 vCPU-hours."]}}